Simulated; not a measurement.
{"formula": "MgSe2O5", "space_group": "Pbcn", "property": "point defect", "of": {"defect": "Al on Mg's site"}, "method": {"name": "HSE06 supercell at one k-point, with the atoms held where r²SCAN left them after a search in PBEsol, and corrected for its size", "program": "VASP 6.6.1, with our DFT code for the band gap and the permittivities, and pydefect 0.10.1 for the correction", "known_error": "Twenty donors' levels were 0.13 eV from measured ones on average, but the eight deeper than 0.1 eV were 0.3 off and the worst 1.2."}, "notes": ["Charges from +1 to −1 were calculated, in a supercell of 128 atoms whose images lie 12.4 Å apart. There, at one mean-value k-point, away from Γ, VASP relaxed twelve defect structures with PBEsol, and then, with r²SCAN, the best at each charge that the defect held. A relaxation stops, often at its first step in the second functional, once it is predicted to gain under 4 meV more in the first or 8 meV in the second, and that gain is counted. One that runs out of steps may have up to 50 meV left. The size correction (after Kumagai and Oba) uses a static permittivity of 6.8 to 11.4 by axis.", "Only the nearest neighbours are listed, so longer bonds may be left out.", "The remaining notes are on the crystal's structure and ground state.", "The gap in r²SCAN is typically 20 to 30% too narrow, by our tests."], "caution": "Some of these results are doubtful; see the notes after them.", "structure": {"cell": {"a": 6.825, "b": 10.39, "c": 6.044}, "sites": [["Mg", "4c", 0, 0.0601, 0.25], ["Se", "8d", 0.1329, 0.3456, 0.0304], ["O", "4c", 0, 0.4315, 0.25], ["O", "8d", 0.1576, 0.0679, 0.5477], ["O", "8d", 0.1912, 0.2086, 0.1572]], "relaxed_in": "r²SCAN", "starting_structure": "a calculated one from the Materials Project"}, "values": {"host_band_gap_eV": 4.4, "stable_charges": [1, -1], "transition_levels": [{"charges": "+1/-1", "above_valence_band_eV": 3.08, "below_conduction_band_eV": 1.31}]}, "ground_state": {"method": "r²SCAN", "program": "our DFT code", "energy_above_hull_meV_per_atom": 0, "magnetic_order": "none"}, "notes_on_the_results": {"notes": ["VASP then ran HSE06 on three of the defect's structures and on the perfect cell, with the atoms held. Those are the states that were stable in r²SCAN or might become so, and the hybrid hasn't tested any other charge. The valence-band top is the perfect cell's highest level, moved by r²SCAN's step from its k-point to the true top, and the gap of 4.4 eV is HSE06's by our DFT code.", "As the Fermi level rises through the gap, the defect's charge goes from +1 to −1. (+1/−1) lies 3.08 eV above the valence-band top and 1.31 eV below the conduction-band bottom. It takes more than one electron at once (negative U), and there the charge 0 lies 0.21 eV higher.", "Counting from the valence-band top, the study from r²SCAN's energies, in the same gap, has (+1/0) at 2.61 eV; (0/−1) unsettled at 3.39 eV. That study's energy at a charge of 0 isn't plain r²SCAN's, whose self-interaction tends to spread a carrier. The trapped electron's energy is taken from its orbital, as calculated in the same structure without that carrier.", "At a charge of +1, it has 6 O at 1.93 to 1.96 Å, where Mg had 6 O at 2.10 Å. At a charge of −1, it has 6 O at 1.80 to 1.99 Å, where Mg had 6 O at 2.10 Å, and one O atom has moved 1.3 Å off its site.", "With self-interaction taken out, the study in r²SCAN traps an electron 1.79 eV from the conduction-band bottom, at a charge of 0. Methods can differ by half an eV or more on such a carrier, even on one structure.", "HSE06 often makes so wide a gap too narrow, by a few tenths of an eV or, in the widest, by over 2 eV, so levels may lie further from one edge or both than is given, and one just inside the true gap may be missed."]}, "run_times": {"this_property": ["Our DFT code, r²SCAN single point (32 atoms, 24 k-points): 16 s on 4 vCPUs (AMD EPYC).", "Our DFT code, HSE06 single point with band energies (32 atoms, 18 k-points, bands at 1 k-point): 92 s on 16 vCPUs (AMD EPYC).", "Our DFT code, r²SCAN single point with band energies (32 atoms, 75 k-points, bands at 4 k-points): 11 s on 16 vCPUs (AMD EPYC).", "Our DFT code, r²SCAN DFPT Γ-point phonons, permittivity and Born charges with their ground state (32 atoms, 24 k-points, further k-points of its own for the field's response): 2.1 min on 16 vCPUs (AMD EPYC).", "pydefect, finite-size charge corrections, 21 runs: 2 to 3 s each on 4 vCPUs (AMD EPYC), summing to 53 s.", "Its runs, timed or not, include those on the perfect crystal, and the semilocal search for the defect's structures."]}}